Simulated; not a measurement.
{"formula": "NaTlCaCl6", "space_group": "P-31c", "property": "refractive index and optical absorption", "method": {"name": "r²SCAN+rVV10 by independent particles, moved to HSE06's gap, without excitons, local fields, phonons or spin–orbit coupling", "program": "dft", "known_error": "In our tests on 54 crystals with direct gaps over 1.2 eV, it missed the refractive index measured below the gap by 3% on average, while Abbe numbers were about a quarter too high, and absorption near the edge was often only half the measured."}, "notes": ["If p, d or f levels of Tl form a band edge, spin–orbit coupling mixes them, which can brighten a weak or forbidden transition, though not one that parity forbids, and can shrink the spread between polarisations.", "The onsets share the error of HSE06's gap. In our tests on 150 semiconductors to which it gave 1 to 4 eV, HSE06 missed the measured gap by 0.3 eV on average, and was up to about 1 eV too narrow in ionic ones.", "The remaining notes are on the crystal's structure and ground state.", "The gap of a halide in r²SCAN+rVV10 is typically 25 to 35% too narrow, by our tests."], "structure": {"cell": {"a": 6.785, "c": 12.031}, "sites": [["Na", "2b", 0, 0, 0], ["Tl", "2c", "1/3", "2/3", 0.25], ["Ca", "2d", "2/3", "1/3", 0.25], ["Cl", "12i", 0.0138, 0.3553, 0.1265]], "relaxed_in": "r²SCAN+rVV10", "starting_structure": "a calculated one from the Alexandria database"}, "values": {"refractive_index_at_long_wavelengths": 1.8, "electronic_permittivity": 3.23, "refractive_index_at_589_nm": 1.85, "refractive_index_at_589_nm_by_polarisation": {"across c": 1.85, "along c": 1.83}, "birefringence_at_long_wavelengths": 0.02, "birefringence_at_589_nm": 0.021, "abbe_number": 21, "onset_of_direct_absorption_at_1_per_μm_eV": 3.69, "onset_above_band_gap_eV": 0.03, "onset_of_direct_absorption_at_10_per_μm_eV": 3.92, "direct_absorption_at_589_nm_per_μm": 0, "efficiency_of_an_ideal_solar_cell_0.5_μm_thick_by_direct_absorption_percent": 0.6}, "ground_state": {"method": "r²SCAN+rVV10", "program": "dft", "energy_above_hull_meV_per_atom": 8, "magnetic_order": "none"}, "notes_on_the_results": {"notes": ["Every transition is moved up by 0.86 eV, which makes the least direct gap 3.66 eV, as in HSE06. That is also its band gap.", "The transition across r²SCAN+rVV10's least direct gap, at Γ, is weak: its Kane energy 2|p|²/m is 0.60 eV, as a mean over polarisations (0.00 across c and 1.8 along c). The first transition at that point whose mean Kane energy is 1 eV or more lies 0.24 eV higher.", "Some polarisation reaches 1 per μm at 3.66 eV, and at 3.85 eV all of them do, a spread of 0.19 eV. By axis, it is first reached at 3.85 eV across c and 3.66 eV along c.", "Up to 11 eV, the mean ε₂, smoothed by 0.1 eV, has peaks of 2.7 at 4.8 eV, 5.3 at 6.2 eV and 5.8 at 9.2 eV."]}, "run_times": {"this_property": ["HSE06 single point with band energies (18 atoms, 32 k-points, bands at 2 k-points): 74 s on 16 vCPUs (Intel Xeon).", "r²SCAN+rVV10 single point with independent-particle optics (18 atoms, 48 k-points, 170 bands, k·p interpolation between the k-points): 1.7 min on 4 vCPUs (Intel Xeon).", "r²SCAN+rVV10 single point with independent-particle optics (18 atoms, 48 k-points, 1 k-point for the optics, 48 empty bands): 39 s on 4 vCPUs (Intel Xeon).", "Together these used 29 vCPU-minutes."]}}